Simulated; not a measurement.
{"formula": "PdSe2", "space_group": "Pbca", "property": "relaxed structure and ground state", "method": {"name": "BEEF-vdW", "program": "VASP 6.6.1", "in_general": "The crystal is relaxed with density functional theory in VASP, a plane-wave PAW code, using BEEF-vdW, a nonlocal van der Waals functional that was trained on molecules, solids and surfaces, with spin. DFT starts from a learned potential's guess (PET-MAD or PET-OMat) where that lies near the starting structure, and from the starting structure too where the guess goes far. A few collinear magnetic orders are tried wherever a moment survives, and the relaxation keeps the starting symmetry unless such an order lowers it. All this is at 0 K, for perfectly ordered crystals, without zero-point energy, spin–orbit coupling or a Hubbard U. VASP gives the energies, forces and stresses, and our own optimiser moves the atoms and the cell, with the stress corrected for the finite cutoff."}, "structure": {"cell": {"a": 5.842, "b": 5.989, "c": 8.353}, "sites": [["Pd", "4a", 0, 0, 0], ["Se", "8c", 0.1099, 0.1178, 0.4106]], "relaxed_in": "BEEF-vdW", "starting_structure": "a measured one from the Crystallography Open Database", "before_relaxation": {"space_group": "Pbca", "cell": {"a": 5.72, "b": 5.8, "c": 7.67}, "sites": [["Pd", "4a", 0, 0, 0], ["Se", "8c", 0.11, 0.12, 0.41]]}}, "values": {"volume_Å3_per_atom": 24.36, "density_g_per_cm3": 6.01, "formation_energy_eV_per_atom": -0.254, "band_gap_eV": 0.27, "least_direct_gap_eV": 0.8, "magnetic_order": "none"}, "measured": ["Measured at an unlisted temperature: a = 5.720 Å, b = 5.800 Å and c = 7.670 Å (Naturwissenschaften 44, 229, 1957; COD 1539273). The relaxed volume is 14.8% larger. In the measured cell, the relaxed fractional coordinates put every atom within 0.02 Å of its measured place."], "notes_on_the_results": {"notes": ["Relaxed PdSe₂: space group Pbca, 12 atoms in the primitive cell, 24.36 Å³ per atom, 6.01 g/cm³", "Neighbours: Pd has 4 Se (2 at 2.49 and 2 at 2.50 Å) [PdSe₄ square, angles 86 to 94°]. Se has 1 Se at 2.42 Å and 2 Pd at 2.49 and 2.50 Å.", "The strongest bonds, judged by their lengths, form layers, and the shortest contact between those is Pd–Se at 3.56 Å.", "Formation energy: −0.254 eV per atom, from fcc Pd (space group Fm-3m, ferromagnetic in BEEF-vdW, unlike the real metal) and trigonal Se (space group P3_121).", "Magnetism: no moments survive from a start with parallel spins.", "Band gap (BEEF-vdW): 0.27 eV, indirect, from Γ to a point near k = (0.34, 0.43, 0). The least direct gap is 0.80 eV, at a point near k = (0.29, 0.38, 0). Here k is in the reciprocal axes of the conventional cell."]}, "run_times": {"this_calculation": ["VASP, BEEF-vdW single point, 2 runs (12 atoms): 64 s (3×3×3 k-mesh, spin-polarised, light settings) and 3.5 min (96 k-points) on 16 vCPUs.", "The learned potential PET-OMat, finite-difference Hessian to precondition DFT's relaxation, 2 runs (12 atoms): 10 to 11 s each on 4 vCPUs (AMD EPYC).", "VASP, BEEF-vdW relaxation, 2 runs (12 atoms): 3.2 min (72 k-points, 3 steps) and 3.9 min (36 k-points, 4 steps) on 16 vCPUs.", "VASP, BEEF-vdW single point with band energies (12 atoms, 72 k-points, bands at 159 k-points): 5.0 min on 16 vCPUs (AMD EPYC).", "Together these used 4.5 vCPU-hours."]}}